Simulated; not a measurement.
{"formula": "SO3", "space_group": "Ama2", "property": "band gap", "method": {"name": "HSE06, without phonons or spin–orbit coupling, but for the values that name the coupling", "program": "dft"}, "notes": ["Coordinates of k are in the reciprocal axes of the conventional cell."], "values": {"band_gap_eV": 6.62, "gap_type": "indirect", "valence_top_at": "zone-boundary point k = (0, 1, 0)", "conduction_bottom_at": "Γ", "least_direct_gap_eV": 6.66, "least_direct_gap_at": "Γ", "band_gap_with_spin_orbit_eV": 6.62}, "structure": {"cell": {"a": 4.78, "b": 8.93, "c": 4.71}, "sites": [["S", "4b", 0.25, 0.0951, 0], ["O", "4a", 0, 0, 0.1497], ["O", "4b", 0.25, 0.075, 0.7039], ["O", "4b", 0.25, 0.235, 0.1385]], "relaxed_in": "r²SCAN+rVV10", "starting_structure": "a calculated one from the Open Quantum Materials Database"}, "ground_state": {"method": "r²SCAN+rVV10", "program": "dft", "energy_above_hull_meV_per_atom": 34, "band_gap_eV": 5.29, "magnetic_order": "none"}, "notes_on_the_results": {"notes": ["Spin–orbit coupling doesn't change the gap in r²SCAN on this structure, and so is taken not to change HSE06's.", "The remaining notes are on the crystal's structure and ground state.", "The crystal lies 34 meV per atom above another structure of this formula, a measured one (COD 9010982) in space group P2_1/c."], "on_the_method": {"known_error": "In our tests on 19 crystals other than halides to which it gave over 6 eV, HSE06 missed the measured gap, mostly an edge of absorption, by 0.65 eV on average, and was usually too narrow."}}, "run_times": {"this_property": ["HSE06 single point with band energies (8 atoms, 64 k-points, bands at 3 k-points): 10 s on 16 vCPUs (AMD EPYC).", "r²SCAN single point, 2 runs (8 atoms): 6 s (96 k-points) and 10 s (448 k-points) on 4 vCPUs (AMD EPYC).", "r²SCAN single point with band energies, 2 runs (8 atoms, 96 k-points): 8 s (bands at 34 k-points) and 11 s (bands at 122 k-points) on 4 vCPUs (AMD EPYC).", "r²SCAN+SOC single point with band energies (8 atoms, 96 k-points, with a search for the band edges over many further k-points): 9 s on 16 vCPUs (AMD EPYC).", "Together these used 7.4 vCPU-minutes.", "Of these, the runs added for a study of the band edges with spin–orbit coupling (methods run: r²SCAN, r²SCAN+SOC) used 4.7 vCPU-minutes.", "A calculation may also rest on runs that weren't added for it."]}}